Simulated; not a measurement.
{"formula": "TlFeSe2", "space_group": "C2/m", "property": "band gap and magnetic moments under pressure", "method": {"name": "r²SCAN+rVV10, from cells of slightly less and more volume with the shape and atoms relaxed, at 0 K", "program": "dft", "known_error": "In our tests of r²SCAN on nine mostly stiff crystals without moments, the gap's dE/d ln V was on average 1.0 eV from the measured one and its dE/dP 7 meV per GPa, though a soft crystal's error per GPa can be many times that, and those tests say nothing of a magnet's slopes."}, "notes": ["The slopes leave out spin–orbit coupling, which can change them.", "The remaining notes are on the crystal's structure and ground state.", "r²SCAN's large moments can open a gap in a chalcogenide or pnictide of Fe, Co or Ni that is really a metal, as FeSe is, though a real gap may also be over twice as wide.", "r²SCAN+rVV10 can choose the wrong magnetic order, or give one to a crystal that really has none."], "structure": {"cell": {"a": 12.041, "b": 5.539, "c": 7.12, "beta": 119.16}, "sites": [["Tl", "4i", 0.1744, 0, 0.632], ["Fe", "4g", 0, 0.2486, 0], ["Se", "4i", 0.1771, 0, 0.0895], ["Se", "4i", 0.4592, 0, 0.7075]], "relaxed_in": "r²SCAN+rVV10", "starting_structure": "a measured one from the Crystallography Open Database"}, "values": {"gap_slope_with_pressure_meV_per_GPa": -82.8, "gap_slope_with_log_volume_eV": 2.06, "least_direct_gap_slope_with_log_volume_eV": 1.12, "log_moment_slope_with_log_volume": 0.27, "hydrostatic_bulk_modulus_GPa": 24.8}, "ground_state": {"method": "r²SCAN+rVV10", "program": "dft", "energy_above_hull_meV_per_atom": 0, "band_gap_eV": 0.96, "band_gap_with_spin_orbit_eV": 0.93, "magnetic_order": "antiferromagnetic"}, "notes_on_the_results": {"notes": ["With 2% less and more volume (steps of 0.02 in ln V), and the shape and atoms relaxed, in the same magnetic order, the pressure changes by +0.53 and −0.46 GPa, which is a bulk modulus of 24.8 GPa. Each 1% of volume changes a by 0.47%, b by 0.19% and c by 0.36%, and the angles too.", "The r²SCAN+rVV10 gap changes by −43 meV when squeezed and by +39 meV when stretched, so dE/d ln V is 2.06 eV and dE/dP is −82.8 meV per GPa.", "The least direct gap changes by −23 meV when squeezed and by +22 meV when stretched, so its dE/d ln V is 1.12 eV and its dE/dP is −45.3 meV per GPa.", "The integral of the spin density's size, which is 0.92 μB per atom, changes by −0.55% when squeezed and by +0.52% when stretched, so d ln m/d ln V is 0.27."]}, "run_times": {"this_property": ["r²SCAN+rVV10 relaxation in a fixed cell, 9 runs (16 atoms, 98 k-points, spin-polarised): from 19 s (1 step) to 51 s (4 steps) on 16 vCPUs (AMD EPYC), summing to 4.8 min.", "r²SCAN+rVV10 single point with band energies, 3 runs (16 atoms, 98 k-points, bands at 30 k-points, spin-polarised): 21 to 24 s each on 16 vCPUs (AMD EPYC), summing to 66 s.", "Together these used 94 vCPU-minutes."]}}